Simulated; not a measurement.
{"formula": "Ba3Au3Zn8", "space_group": "Immm", "property": "electric field gradients and quadrupole couplings", "method": {"name": "r²SCAN", "program": "dft", "known_error": "These runs use's own PAW data, which differ from the ground state's."}, "notes": ["The gradients are for atoms at rest. Vzz is the tensor's principal value of largest size. A coupling is the size of eQVzz/h, for the isotope's tabulated quadrupole moment Q (Stone, IAEA, INDC(NDS)-0833, 2021). A site's number counts its element's sites in the structure's order.", "Spin–orbit coupling is left out, which can move the gradients at and beside Au. In our tests it moved some heavy elements' by next to nothing, and Bi's in Bi₂Se₃ by over half."], "caution": "Some of these results are doubtful; see the notes after them.", "values": {"sites": {"Ba1": {"Vzz_1e21_V_per_m2": 19.9, "asymmetry": 0.87, "isotope": "137Ba", "quadrupole_coupling_size_MHz": 114, "highest_NQR_line_MHz": 63.7}, "Ba2": {"Vzz_1e21_V_per_m2": 11.5, "asymmetry": 0.2, "isotope": "137Ba", "quadrupole_coupling_size_MHz": 65.6, "highest_NQR_line_MHz": 33.0}, "Au1": {"Vzz_1e21_V_per_m2": -39.7, "asymmetry": 0.49, "Vzz_axis": "along b", "isotope": "197Au", "quadrupole_coupling_size_MHz": 524, "highest_NQR_line_MHz": 273}, "Au2": {"Vzz_1e21_V_per_m2": 34.8, "asymmetry": 0.07, "Vzz_axis": "along b", "isotope": "197Au", "quadrupole_coupling_size_MHz": 461, "highest_NQR_line_MHz": 230}, "Zn1": {"Vzz_1e21_V_per_m2": 5.01, "asymmetry": 0.42, "isotope": "67Zn", "quadrupole_coupling_size_MHz": 14.8, "highest_NQR_line_MHz": 4.29}, "Zn2": {"Vzz_1e21_V_per_m2": -7.47, "asymmetry": 0.89, "isotope": "67Zn", "quadrupole_coupling_size_MHz": 22.0, "highest_NQR_line_MHz": 5.94}}}, "structure": {"cell": {"a": 4.47, "b": 11.552, "c": 12.749}, "sites": [["Ba", "2a", 0, 0, 0], ["Ba", "4i", 0, 0, 0.3201], ["Au", "2d", 0.5, 0, 0.5], ["Au", "4h", 0, 0.275, 0.5], ["Zn", "8l", 0, 0.2834, 0.102], ["Zn", "8l", 0, 0.2977, 0.2992]], "relaxed_in": "r²SCAN", "starting_structure": "a guess, made by putting other elements into a known structure and scaling its cell"}, "ground_state": {"method": "r²SCAN", "program": "dft", "energy_above_hull_meV_per_atom": 77, "magnetic_order": "none"}, "notes_on_the_results": {"notes": ["By Löwdin's projections in the DFT code, Au1's d orbitals hold 9.72 electrons, and dxy + dx²−y² − (dxz + dyz)/2 − dz² is −0.02, with z along the axis of Vzz; Au2's d orbitals hold 9.74 electrons, and dxy + dx²−y² − (dxz + dyz)/2 − dz² is −0.04, with z along the axis of Vzz. These counts move charge from anions to cations, so they compare only between sites with like neighbours, and to about 0.03 electron. A positive imbalance makes Vzz more positive, but uneven p orbitals, which aren't counted, often outweigh it.", "The gradient at Au1 and Au2 is less sure than the known error says. Those of linear gold(I) were 11 to 38% too small, and those of square-planar gold(III) up to 1.9 mm/s off, most of all where the measured one is near zero.", "At Ba1, Ba2, Zn1 and Zn2, a coarser mesh of k-points may change the gradient by up to a quarter, or by 0.04 × 10²¹ V/m² where it is small.", "Where the asymmetry is near 1, Vzz's sign and axis say little.", "The remaining notes are on the crystal's structure and ground state.", "The crystal's relaxation moved far from the starting structure."]}, "run_times": {"this_property": ["r²SCAN single point with electric field gradients (14 atoms, 640 k-points): 1.7 min on 4 vCPUs (Intel Xeon).", "r²SCAN single point with electric field gradients on a coarser k-mesh as a check (14 atoms, 288 k-points): 63 s on 4 vCPUs (Intel Xeon).", "r²SCAN single point (14 atoms, 288 k-points): 19 s on 16 vCPUs (AMD EPYC).", "Together these used 16 vCPU-minutes."]}}